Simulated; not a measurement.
{"material": "amorphous Ta₅₈Pb₄₂ oxide", "family": "optical oxide films and glasses", "design": {"base": "Ta", "second": "Pb", "second_percent": 42, "third": null, "third_percent": 0, "fourth": null, "fourth_percent": 0}, "nominal_atomic_percent": {"O": 65.16, "Pb": 14.63, "Ta": 20.21}, "method": "One cell of this glass, which learned potentials quenched from the melt and DFT then relaxed. One cell's values scatter about the glass's. Springs kept the hot anions from pairing. So fast a quench leaves more disorder than a real glass has, and the composition may really crystallise or unmix. VASP then calculated the cells in r²SCAN+rVV10 at one k-point, without spin. A learned potential proposes how the ions follow a strain or a field, and directions in which it slides are pinned. That can leave one cell's modulus a fifth too high. The moduli are Voigt's averages, an upper bound. Neighbours are counted within 1.32 times the cation's usual distance to its three nearest anions, and their means are over the cations. The mean bond length averages each kind of bond's median. The formation energy is from the elements' crystals and molecules, with no correction. The electrons' responses are plain r²SCAN's. The spectrum is of independent electrons on a finer mesh, with the empty bands raised by HSE06's shift. Tauc's line is fitted where α is 30,000 to 200,000 per cm, and no gap is given where it ends well below the cells' lowest transitions. The index is at 633 nm, from ε∞ in a finite field, with that spectrum's dispersion.", "check_against_measurements": {"summary": "Against measurements on dense films and bulk glasses of oxides and oxynitrides, this method's mean error, and its root-mean-square error in a change, were: density 1% low and 5% (45 cases); Young's modulus 18% low and 21% (29 cases); index 1% high and 3% (34 cases); dielectric constant κ 3% low and 37% (76 cases); Tauc gap 13% low and 23% (31 cases, and 1 with no value). Over amorphous materials of all sorts, they were 1% high and 2% for 50 bond lengths, and 1% high and 13% for 53 coordination numbers. No formation energy or thermal conductivity was compared.", "properties": {"density": {"bar": "met", "least_change_taken_as_resolved": "12%"}, "Young's modulus": {"bar": "missed, with an error in a change of 21% (23% among films), against a bar of 11% and 64% for predicting no change", "least_change_taken_as_resolved": "26%"}, "refractive index": {"bar": "missed, with an error in a change of 4.1% among films, against a bar of 3.5% and 19% for predicting no change", "least_change_taken_as_resolved": "7%"}, "dielectric constant κ": {"bar": "missed, with an error in a change of 37% (45% among films), against a bar of 15% and 90% for predicting no change", "least_change_taken_as_resolved": "57%"}, "Tauc gap": {"bar": "missed, with an error in a change of 23%, against a bar of 9% and 39% for predicting no change", "least_change_taken_as_resolved": "26%"}, "mean bond length": {"bar": "missed, with an error in a change of 2.7% among films, against a bar of 2% and 22% for predicting no change", "least_change_taken_as_resolved": "4%"}, "mean coordination number": {"bar": "missed, with an error in a change of 13% (15% among films), against a bar of 10% and 69% for predicting no change", "least_change_taken_as_resolved": "17%"}}}, "atoms_in_the_cell": {"O": 64, "Pb": 14, "Ta": 20}, "density_g_per_cm3": 7.556, "youngs_modulus_gpa": 41.83, "mean_coordination": 5.412, "mean_bond_length_angstrom": 2.174, "formation_energy_ev_per_atom": -2.554, "bulk_modulus_gpa": 42.44, "shear_modulus_gpa": 15.658, "failures": [], "structure_from_the_learned_potential": {"cubic_cell_side_angstrom": 11.865, "positions_angstrom": {"O": [[5.346, 9.836, 3.867], [3.532, 2.899, 1.957], [1.061, 0.798, 10.033], [9.584, 5.157, 10.131], [7.13, 11.511, 2.496], [10.364, 7.956, 10.23], [11.842, 3.293, 2.626], [10.056, 10.831, 5.097], [11.815, 5.939, 0.866], [10.069, 3.895, 1.029], [5.703, 2.604, 3.421], [10.397, 0.947, 0.619], [0.829, 10.986, 6.636], [8.229, 2.254, 2.417], [6.178, 2.081, 0.482], [0.665, 5.722, 3.484], [2.959, 10.381, 8.851], [6.653, 8.948, 1.304], [10.828, 3.773, 8.04], [2.55, 8.11, 3.745], [7.351, 8.107, 10.7], [3.408, 8.395, 6.705], [1.611, 3.206, 8.907], [0.737, 4.267, 6.129], [1.894, 1.806, 6.287], [0.864, 8.633, 7.736], [6.006, 11.421, 7.559], [7.658, 10.207, 5.788], [2.125, 4.15, 11.514], [0.94, 8.601, 1.527], [8.668, 6.411, 0.547], [11.377, 10.314, 9.42], [2.386, 1.081, 3.605], [8.945, 1.806, 5.325], [6.855, 8.616, 7.815], [9.031, 11.817, 7.549], [3.322, 0.978, 11.533], [9.019, 9.024, 3.268], [7.899, 7.59, 5.391], [11.767, 2.982, 10.915], [3.888, 3.0, 10.119], [3.809, 9.404, 1.677], [4.096, 5.263, 3.58], [5.648, 6.291, 6.962], [1.349, 1.865, 0.807], [4.687, 0.271, 2.114], [4.537, 5.094, 0.688], [9.536, 9.148, 7.445], [11.261, 1.376, 7.456], [8.945, 10.287, 0.352], [10.775, 7.995, 5.264], [2.948, 6.187, 10.025], [8.228, 6.602, 8.782], [8.542, 5.247, 6.741], [9.538, 5.511, 3.294], [1.122, 10.543, 3.945], [3.217, 11.099, 5.871], [11.656, 1.04, 4.872], [7.692, 10.657, 9.692], [6.761, 4.738, 2.225], [5.564, 5.47, 9.92], [2.017, 11.256, 1.535], [5.871, 10.966, 0.005], [10.96, 6.663, 7.939]], "Pb": [[5.343, 0.968, 10.461], [2.093, 6.535, 1.784], [1.658, 10.653, 10.756], [4.523, 7.73, 4.796], [0.518, 5.357, 10.494], [4.633, 7.458, 8.864], [10.543, 0.603, 9.619], [9.54, 11.196, 2.341], [7.729, 7.131, 2.594], [0.755, 6.884, 5.655], [8.068, 3.761, 4.297], [5.449, 11.669, 5.361], [7.912, 4.031, 0.337], [1.855, 3.554, 4.186]], "Ta": [[4.041, 4.833, 10.725], [4.911, 4.206, 2.366], [7.564, 10.478, 7.676], [11.345, 2.459, 0.806], [2.026, 2.348, 10.73], [10.992, 8.745, 8.507], [2.368, 9.9, 7.203], [9.276, 9.061, 5.099], [7.34, 6.921, 7.051], [2.028, 9.575, 2.575], [0.678, 2.853, 7.346], [1.449, 0.166, 5.145], [9.779, 5.265, 8.175], [5.473, 10.219, 2.03], [11.08, 5.081, 2.369], [10.091, 0.622, 6.042], [2.939, 1.047, 1.754], [8.855, 6.939, 10.644], [7.39, 9.891, 11.396], [6.587, 1.458, 2.186]]}}, "structure_relaxed_by_dft": {"cubic_cell_side_angstrom": 11.835, "positions_angstrom": {"O": [[5.323, 9.798, 3.854], [3.54, 2.893, 1.949], [1.043, 0.807, 10.02], [9.578, 5.158, 10.113], [7.114, 11.452, 2.474], [10.382, 7.934, 10.209], [11.803, 3.3, 2.633], [10.05, 10.794, 5.082], [11.772, 5.936, 0.838], [10.016, 3.887, 1.045], [5.704, 2.59, 3.418], [10.385, 0.928, 0.594], [0.826, 10.937, 6.632], [8.244, 2.194, 2.417], [6.172, 2.076, 0.469], [0.673, 5.72, 3.459], [2.991, 10.37, 8.874], [6.619, 8.904, 1.27], [10.786, 3.744, 8.032], [2.539, 8.094, 3.739], [7.327, 8.093, 10.635], [3.42, 8.386, 6.71], [1.607, 3.223, 8.893], [0.711, 4.262, 6.107], [1.897, 1.809, 6.281], [0.901, 8.603, 7.762], [5.991, 11.419, 7.525], [7.649, 10.179, 5.757], [2.134, 4.152, 11.496], [0.889, 8.568, 1.523], [8.638, 6.401, 0.551], [11.315, 10.319, 9.378], [2.389, 1.058, 3.601], [8.893, 1.791, 5.318], [6.827, 8.598, 7.793], [9.023, 11.78, 7.54], [3.308, 0.975, 11.513], [9.023, 8.967, 3.251], [7.864, 7.575, 5.381], [11.748, 3.003, 10.905], [3.88, 2.993, 10.092], [3.771, 9.372, 1.661], [4.108, 5.261, 3.584], [5.594, 6.271, 6.968], [1.347, 1.873, 0.826], [4.674, 0.26, 2.114], [4.539, 5.097, 0.694], [9.501, 9.121, 7.435], [11.243, 1.357, 7.446], [8.951, 10.22, 0.332], [10.775, 7.967, 5.275], [2.947, 6.201, 10.021], [8.205, 6.571, 8.764], [8.489, 5.224, 6.713], [9.507, 5.545, 3.289], [1.098, 10.53, 3.936], [3.215, 11.091, 5.87], [11.632, 1.068, 4.867], [7.673, 10.639, 9.659], [6.772, 4.693, 2.191], [5.572, 5.463, 9.91], [1.985, 11.219, 1.504], [5.851, 10.945, 0.006], [10.928, 6.644, 7.883]], "Pb": [[5.323, 0.955, 10.407], [2.097, 6.524, 1.758], [1.622, 10.622, 10.759], [4.523, 7.69, 4.786], [0.512, 5.376, 10.447], [4.643, 7.5, 8.883], [10.467, 0.618, 9.613], [9.528, 11.151, 2.329], [7.697, 7.091, 2.61], [0.793, 6.845, 5.662], [8.065, 3.723, 4.272], [5.449, 11.664, 5.319], [7.883, 4.039, 0.267], [1.857, 3.555, 4.173]], "Ta": [[4.036, 4.832, 10.699], [4.914, 4.192, 2.365], [7.544, 10.453, 7.652], [11.306, 2.46, 0.818], [2.02, 2.354, 10.706], [10.975, 8.727, 8.485], [2.388, 9.885, 7.226], [9.264, 9.022, 5.089], [7.299, 6.883, 7.036], [1.984, 9.547, 2.568], [0.665, 2.853, 7.335], [1.455, 0.169, 5.153], [9.743, 5.25, 8.146], [5.443, 10.182, 2.013], [11.042, 5.093, 2.354], [10.072, 0.619, 6.02], [2.924, 1.039, 1.749], [8.851, 6.94, 10.622], [7.372, 9.859, 11.366], [6.583, 1.437, 2.171]]}}, "run_times": ["melt and quench on the learned potential PET-MAD-S 1.6, 6 runs (98 to 100 atoms): 4,216 to 4,861 s each on 4 vCPUs (Intel Xeon).", "r²SCAN+rVV10 relaxation in VASP, 6 runs (98 to 100 atoms): 735 to 2,978 s each on 16 vCPUs (AMD EPYC, Intel Xeon).", "r²SCAN response to a field in VASP, 4 runs (98 to 100 atoms): 1,549 to 3,032 s each on 16 vCPUs (AMD EPYC, Intel Xeon).", "r²SCAN response to a field in VASP (again, by damped steps, as the Born charges had missed their sum rule), 3 runs (98 to 100 atoms): 2,818 to 3,633 s each on 16 vCPUs (AMD EPYC, Intel Xeon).", "r²SCAN+rVV10 force constants in VASP, 4 runs (98 to 100 atoms): 520 to 1,569 s each on 16 vCPUs (AMD EPYC, Intel Xeon).", "r²SCAN+rVV10 elastic constants in VASP, 6 runs (98 to 100 atoms): 946 to 1,973 s each on 16 vCPUs (AMD EPYC, Intel Xeon).", "HSE06 levels in VASP, 4 runs (98 to 100 atoms): 266 to 353 s each on 16 vCPUs (AMD EPYC, Intel Xeon).", "r²SCAN optical spectrum in VASP, 4 runs (98 to 100 atoms): 667 to 1,226 s each on 16 vCPUs (AMD EPYC, Intel Xeon).", "r²SCAN response to a field in VASP (again, by damped steps, as the Born charges had missed their sum rule), with no result: 3,045 s on 16 vCPUs (Intel Xeon)."]}